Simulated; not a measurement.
{"series": "On HfF₄(100), a reagent hands one I to one Hf atom, and leaves with one of the surface's halogen atoms", "what_changes": "the reagent", "about": "These values are gathered from the members' own records, and the series may have further members that aren't given here. A pair of members is compared in the methods that have both. The methods disagree on it if two put it in opposite orders, each by more than any stated margin, and it's otherwise too close to tell if one is within that margin. Signs are counted likewise. A percentage is null where the mean size is within the margin. Agreement between methods doesn't show that they're right.", "quantities": [{"quantity": "the barrier from the lowest earlier minimum on the surface to the saddle, in eV", "methods_and_checks": ["A model of a step in thermal atomic layer etching. Materials and reagents are varied systematically, so this pair needn't be a known or workable etch. A star marks what is bound to the surface. Each gas is the one written molecule, though some would condense or form dimers, as those of Al and Ga do strongly. Plane-wave PAW DFT on slabs in the DFT code, with no zero-point terms. A learned potential proposed the structures, r²SCAN+rVV10 converged them, and any other method is a single point on those. This sort missed our check against the temperatures at which chlorosilanes begin to exchange Cl for F on fluoride powders, which tests only an order. Over 14 cases, the path's highest point over the free reagent in r²SCAN+rVV10 put 16 of 22 like pairs (73%) in the measured order, where the mark was 75% and chance gives 50%. No other reagent or sort of surface was tested. Si(CH₃)₄, which doesn't react, lay above SiCl₄ on 5 of the 5 fluorides that have both values, where the mark was 5 of 6. No single step's measured barrier was found. RPBE has no dispersion term, so can put a state that dispersion binds, as it does a large adsorbed molecule, far too high. The methods' agreement is therefore also counted without it. A search with twice the effort and another seed led DFT to a highest saddle or a product over 0.1 eV lower in 8 of 28 repeated cases (by up to 1.19 eV), and to another sort of outcome in 3. On bare oxides alone, it found a lower one in 4 of 7. "], "members": [{"member": "HI", "note": "F* + HI → I* + HF. H goes to a terminal F of the same Hf atom. In r²SCAN+rVV10 this path's own products lie 0.4 eV above the saddle. In r²SCAN+rVV10 another proposed path, which wasn't followed, has a saddle 0.2 eV lower. Its own record lists a doubt.", "r²SCAN+rVV10": 0.7, "HSE06-D3(BJ)": 0.72, "rev-vdW-DF2": 0.64, "RPBE": 0.45, "ωB97M-V": 0.85}, {"member": "SiI₄", "note": "F* + SiI₄ → I* + SiFI₃. Si goes to a terminal F that isn't bonded to that Hf atom. Its own record lists a doubt.", "r²SCAN+rVV10": 0.88, "HSE06-D3(BJ)": 0.96, "rev-vdW-DF2": 0.99, "RPBE": 1.47, "ωB97M-V": 0.89}], "agreement": {"margin": 0.03, "all methods but RPBE": {"on_each_member's_sign": {"agree": 2, "disagree": 0}, "on_each_pair's_order": {"agree": 1, "disagree": 0}}, "all methods": {"on_each_member's_sign": {"agree": 2, "disagree": 0}, "on_each_pair's_order": {"agree": 1, "disagree": 0}}, "HSE06-D3(BJ) against r²SCAN+rVV10": {"on_each_member's_sign": {"agree": 2, "disagree": 0}, "on_each_pair's_order": {"agree": 1, "disagree": 0}, "mean_difference": 0.05, "mean_absolute_difference_as_percent_of_the_mean_size": 6.3, "mean_absolute_difference_in_changes_between_members_as_percent_of_their_mean_size": 33.3}, "rev-vdW-DF2 against r²SCAN+rVV10": {"on_each_member's_sign": {"agree": 2, "disagree": 0}, "on_each_pair's_order": {"agree": 1, "disagree": 0}, "mean_difference": 0.025, "mean_absolute_difference_as_percent_of_the_mean_size": 10.8, "mean_absolute_difference_in_changes_between_members_as_percent_of_their_mean_size": 94.4}, "ωB97M-V against r²SCAN+rVV10": {"on_each_member's_sign": {"agree": 2, "disagree": 0}, "on_each_pair's_order": {"agree": 1, "disagree": 0}, "mean_difference": 0.08, "mean_absolute_difference_as_percent_of_the_mean_size": 10.1, "mean_absolute_difference_in_changes_between_members_as_percent_of_their_mean_size": 77.8}, "RPBE against r²SCAN+rVV10": {"on_each_member's_sign": {"agree": 2, "disagree": 0}, "on_each_pair's_order": {"agree": 1, "disagree": 0}, "mean_difference": 0.17, "mean_absolute_difference_as_percent_of_the_mean_size": 53.2, "mean_absolute_difference_in_changes_between_members_as_percent_of_their_mean_size": 466.7}}}, {"quantity": "the saddle's energy from the gas, in eV", "methods_and_checks": ["A model of a step in thermal atomic layer etching. Materials and reagents are varied systematically, so this pair needn't be a known or workable etch. A star marks what is bound to the surface. Each gas is the one written molecule, though some would condense or form dimers, as those of Al and Ga do strongly. Plane-wave PAW DFT on slabs in the DFT code, with no zero-point terms. A learned potential proposed the structures, r²SCAN+rVV10 converged them, and any other method is a single point on those. This sort missed our check against the temperatures at which chlorosilanes begin to exchange Cl for F on fluoride powders, which tests only an order. Over 14 cases, the path's highest point over the free reagent in r²SCAN+rVV10 put 16 of 22 like pairs (73%) in the measured order, where the mark was 75% and chance gives 50%. No other reagent or sort of surface was tested. Si(CH₃)₄, which doesn't react, lay above SiCl₄ on 5 of the 5 fluorides that have both values, where the mark was 5 of 6. No single step's measured barrier was found. RPBE has no dispersion term, so can put a state that dispersion binds, as it does a large adsorbed molecule, far too high. The methods' agreement is therefore also counted without it. A search with twice the effort and another seed led DFT to a highest saddle or a product over 0.1 eV lower in 8 of 28 repeated cases (by up to 1.19 eV), and to another sort of outcome in 3. On bare oxides alone, it found a lower one in 4 of 7. "], "members": [{"member": "HI", "note": "F* + HI → I* + HF. H goes to a terminal F of the same Hf atom. In r²SCAN+rVV10 this path's own products lie 0.4 eV above the saddle. In r²SCAN+rVV10 another proposed path, which wasn't followed, has a saddle 0.2 eV lower. Its own record lists a doubt.", "r²SCAN+rVV10": 0.03, "HSE06-D3(BJ)": 0.09, "rev-vdW-DF2": 0.16, "RPBE": 0.68, "ωB97M-V": 0.19}, {"member": "SiI₄", "note": "F* + SiI₄ → I* + SiFI₃. Si goes to a terminal F that isn't bonded to that Hf atom. Its own record lists a doubt.", "r²SCAN+rVV10": 0.18, "HSE06-D3(BJ)": 0.17, "rev-vdW-DF2": 0.5, "RPBE": 1.97, "ωB97M-V": 0.16}], "agreement": {"margin": 0.03, "all methods but RPBE": {"on_each_member's_sign": {"agree": 1, "disagree": 0, "too_close_to_tell": 1}, "on_each_pair's_order": {"agree": 0, "disagree": 0, "too_close_to_tell": 1}}, "all methods": {"on_each_member's_sign": {"agree": 1, "disagree": 0, "too_close_to_tell": 1}, "on_each_pair's_order": {"agree": 0, "disagree": 0, "too_close_to_tell": 1}}, "HSE06-D3(BJ) against r²SCAN+rVV10": {"on_each_member's_sign": {"agree": 1, "disagree": 0, "too_close_to_tell": 1}, "on_each_pair's_order": {"agree": 1, "disagree": 0}, "mean_difference": 0.025, "mean_absolute_difference_as_percent_of_the_mean_size": 33.3, "mean_absolute_difference_in_changes_between_members_as_percent_of_their_mean_size": 46.7}, "rev-vdW-DF2 against r²SCAN+rVV10": {"on_each_member's_sign": {"agree": 1, "disagree": 0, "too_close_to_tell": 1}, "on_each_pair's_order": {"agree": 1, "disagree": 0}, "mean_difference": 0.225, "mean_absolute_difference_as_percent_of_the_mean_size": 214.3, "mean_absolute_difference_in_changes_between_members_as_percent_of_their_mean_size": 126.7}, "ωB97M-V against r²SCAN+rVV10": {"on_each_member's_sign": {"agree": 1, "disagree": 0, "too_close_to_tell": 1}, "on_each_pair's_order": {"agree": 0, "disagree": 0, "too_close_to_tell": 1}, "mean_difference": 0.07, "mean_absolute_difference_as_percent_of_the_mean_size": 85.7, "mean_absolute_difference_in_changes_between_members_as_percent_of_their_mean_size": 120.0}, "RPBE against r²SCAN+rVV10": {"on_each_member's_sign": {"agree": 1, "disagree": 0, "too_close_to_tell": 1}, "on_each_pair's_order": {"agree": 1, "disagree": 0}, "mean_difference": 1.22, "mean_absolute_difference_as_percent_of_the_mean_size": 1161.9, "mean_absolute_difference_in_changes_between_members_as_percent_of_their_mean_size": 760.0}}}, {"quantity": "the adsorption energy, in eV", "methods_and_checks": ["A model of a step in thermal atomic layer etching. Materials and reagents are varied systematically, so this pair needn't be a known or workable etch. A star marks what is bound to the surface. Each gas is the one written molecule, though some would condense or form dimers, as those of Al and Ga do strongly. Plane-wave PAW DFT on slabs in the DFT code, with no zero-point terms. A learned potential proposed the structures, r²SCAN+rVV10 converged them, and any other method is a single point on those. This sort missed our check against the temperatures at which chlorosilanes begin to exchange Cl for F on fluoride powders, which tests only an order. Over 14 cases, the path's highest point over the free reagent in r²SCAN+rVV10 put 16 of 22 like pairs (73%) in the measured order, where the mark was 75% and chance gives 50%. No other reagent or sort of surface was tested. Si(CH₃)₄, which doesn't react, lay above SiCl₄ on 5 of the 5 fluorides that have both values, where the mark was 5 of 6. No single step's measured barrier was found. RPBE has no dispersion term, so can put a state that dispersion binds, as it does a large adsorbed molecule, far too high. The methods' agreement is therefore also counted without it. A search with twice the effort and another seed led DFT to a highest saddle or a product over 0.1 eV lower in 8 of 28 repeated cases (by up to 1.19 eV), and to another sort of outcome in 3. On bare oxides alone, it found a lower one in 4 of 7. "], "members": [{"member": "HI", "note": "F* + HI → I* + HF. Its own record lists a doubt.", "r²SCAN+rVV10": -0.67, "HSE06-D3(BJ)": -0.62, "rev-vdW-DF2": -0.48, "RPBE": 0.23, "ωB97M-V": -0.66}, {"member": "SiI₄", "note": "F* + SiI₄ → I* + SiFI₃. Its own record lists a doubt.", "r²SCAN+rVV10": -0.7, "HSE06-D3(BJ)": -0.79, "rev-vdW-DF2": -0.49, "RPBE": 0.5, "ωB97M-V": -0.73}], "agreement": {"margin": 0.03, "all methods but RPBE": {"on_each_member's_sign": {"agree": 2, "disagree": 0}, "on_each_pair's_order": {"agree": 0, "disagree": 0, "too_close_to_tell": 1}}, "all methods": {"on_each_member's_sign": {"agree": 0, "disagree": 2}, "on_each_pair's_order": {"agree": 0, "disagree": 1}}, "HSE06-D3(BJ) against r²SCAN+rVV10": {"on_each_member's_sign": {"agree": 2, "disagree": 0}, "on_each_pair's_order": {"agree": 0, "disagree": 0, "too_close_to_tell": 1}, "mean_difference": -0.02, "mean_absolute_difference_as_percent_of_the_mean_size": 10.2, "mean_absolute_difference_in_changes_between_members_as_percent_of_their_mean_size": null}, "rev-vdW-DF2 against r²SCAN+rVV10": {"on_each_member's_sign": {"agree": 2, "disagree": 0}, "on_each_pair's_order": {"agree": 0, "disagree": 0, "too_close_to_tell": 1}, "mean_difference": 0.2, "mean_absolute_difference_as_percent_of_the_mean_size": 29.2, "mean_absolute_difference_in_changes_between_members_as_percent_of_their_mean_size": null}, "ωB97M-V against r²SCAN+rVV10": {"on_each_member's_sign": {"agree": 2, "disagree": 0}, "on_each_pair's_order": {"agree": 0, "disagree": 0, "too_close_to_tell": 1}, "mean_difference": -0.01, "mean_absolute_difference_as_percent_of_the_mean_size": 2.9, "mean_absolute_difference_in_changes_between_members_as_percent_of_their_mean_size": null}, "RPBE against r²SCAN+rVV10": {"on_each_member's_sign": {"agree": 0, "disagree": 2}, "on_each_pair's_order": {"agree": 0, "disagree": 0, "too_close_to_tell": 1}, "mean_difference": 1.05, "mean_absolute_difference_as_percent_of_the_mean_size": 153.3, "mean_absolute_difference_in_changes_between_members_as_percent_of_their_mean_size": null}}}, {"quantity": "the reaction energy, in eV", "methods_and_checks": ["A model of a step in thermal atomic layer etching. Materials and reagents are varied systematically, so this pair needn't be a known or workable etch. A star marks what is bound to the surface. Each gas is the one written molecule, though some would condense or form dimers, as those of Al and Ga do strongly. Plane-wave PAW DFT on slabs in the DFT code, with no zero-point terms. A learned potential proposed the structures, r²SCAN+rVV10 converged them, and any other method is a single point on those. This sort missed our check against the temperatures at which chlorosilanes begin to exchange Cl for F on fluoride powders, which tests only an order. Over 14 cases, the path's highest point over the free reagent in r²SCAN+rVV10 put 16 of 22 like pairs (73%) in the measured order, where the mark was 75% and chance gives 50%. No other reagent or sort of surface was tested. Si(CH₃)₄, which doesn't react, lay above SiCl₄ on 5 of the 5 fluorides that have both values, where the mark was 5 of 6. No single step's measured barrier was found. RPBE has no dispersion term, so can put a state that dispersion binds, as it does a large adsorbed molecule, far too high. The methods' agreement is therefore also counted without it. A search with twice the effort and another seed led DFT to a highest saddle or a product over 0.1 eV lower in 8 of 28 repeated cases (by up to 1.19 eV), and to another sort of outcome in 3. On bare oxides alone, it found a lower one in 4 of 7. "], "members": [{"member": "HI", "note": "F* + HI → I* + HF. Its own record lists a doubt.", "r²SCAN+rVV10": 0.39, "HSE06-D3(BJ)": 0.22, "rev-vdW-DF2": 0.42, "RPBE": 0.6, "ωB97M-V": 0.38}, {"member": "SiI₄", "note": "F* + SiI₄ → I* + SiFI₃. The surface after is in the lowest form that was found with the ligand on that atom, and not the path's own. Its own record lists a doubt.", "r²SCAN+rVV10": -0.18, "rev-vdW-DF2": -0.08, "RPBE": 0.11, "HSE06-D3(BJ)": -0.15, "ωB97M-V": -0.19}], "agreement": {"margin": 0.03, "all methods but RPBE": {"on_each_member's_sign": {"agree": 2, "disagree": 0}, "on_each_pair's_order": {"agree": 1, "disagree": 0}}, "all methods": {"on_each_member's_sign": {"agree": 1, "disagree": 1}, "on_each_pair's_order": {"agree": 1, "disagree": 0}}, "HSE06-D3(BJ) against r²SCAN+rVV10": {"on_each_member's_sign": {"agree": 2, "disagree": 0}, "on_each_pair's_order": {"agree": 1, "disagree": 0}, "mean_difference": -0.07, "mean_absolute_difference_as_percent_of_the_mean_size": 35.1, "mean_absolute_difference_in_changes_between_members_as_percent_of_their_mean_size": 35.1}, "rev-vdW-DF2 against r²SCAN+rVV10": {"on_each_member's_sign": {"agree": 2, "disagree": 0}, "on_each_pair's_order": {"agree": 1, "disagree": 0}, "mean_difference": 0.065, "mean_absolute_difference_as_percent_of_the_mean_size": 22.8, "mean_absolute_difference_in_changes_between_members_as_percent_of_their_mean_size": 12.3}, "ωB97M-V against r²SCAN+rVV10": {"on_each_member's_sign": {"agree": 2, "disagree": 0}, "on_each_pair's_order": {"agree": 1, "disagree": 0}, "mean_difference": -0.01, "mean_absolute_difference_as_percent_of_the_mean_size": 3.5, "mean_absolute_difference_in_changes_between_members_as_percent_of_their_mean_size": 0.0}, "RPBE against r²SCAN+rVV10": {"on_each_member's_sign": {"agree": 1, "disagree": 1}, "on_each_pair's_order": {"agree": 1, "disagree": 0}, "mean_difference": 0.25, "mean_absolute_difference_as_percent_of_the_mean_size": 87.7, "mean_absolute_difference_in_changes_between_members_as_percent_of_their_mean_size": 14.0}}}]}